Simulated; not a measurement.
{"formula": "CsK(BH4)2", "space_group": "R-3m", "property": "refractive index and optical absorption", "method": {"name": "r²SCAN by independent particles, moved to HSE06's gap, without excitons, local fields, phonons or spin–orbit coupling", "program": "dft", "known_error": "In our tests on 54 crystals with direct gaps over 1.2 eV, it missed the refractive index measured below the gap by 3% on average, while Abbe numbers were about a quarter too high, and absorption near the edge was often only half the measured."}, "notes": ["The onsets share the error of HSE06's gap. In our tests on 19 crystals other than halides to which it gave over 6 eV, HSE06 missed the measured gap, mostly an edge of absorption, by 0.65 eV on average, and was usually too narrow.", "Coordinates of k are in the reciprocal axes of the conventional cell.", "The remaining notes are on the crystal's structure and ground state.", "The gap in r²SCAN is typically 20 to 30% too narrow, by our tests."], "values": {"refractive_index_at_long_wavelengths": 1.52, "electronic_permittivity": 2.32, "refractive_index_at_589_nm": 1.54, "birefringence_at_long_wavelengths": 0.0, "birefringence_at_589_nm": 0.0, "abbe_number": 50, "onset_of_direct_absorption_at_1_per_μm_eV": 7.2, "onset_above_band_gap_eV": 0.22, "onset_of_direct_absorption_at_10_per_μm_eV": 7.33, "direct_absorption_at_589_nm_per_μm": 0, "efficiency_of_an_ideal_solar_cell_0.5_μm_thick_by_direct_absorption_percent": 0.0}, "structure": {"cell": {"a": 4.961, "c": 23.698}, "sites": [["Cs", "3a", 0, 0, 0], ["K", "3b", 0, 0, 0.5], ["B", "6c", 0, 0, 0.2392], ["H", "6c", 0, 0, 0.1875], ["H", "18h", 0.1342, 0.8658, 0.2568]], "relaxed_in": "r²SCAN", "starting_structure": "a calculated one, made by putting other elements into a structure from the Materials Project or the Crystallography Open Database and relaxing it with the learned potential PET-OMat"}, "ground_state": {"method": "r²SCAN", "program": "dft", "energy_above_hull_meV_per_atom": 2, "magnetic_order": "none"}, "notes_on_the_results": {"notes": ["Every transition is moved up by 0.84 eV, which makes the least direct gap 7.20 eV, as in HSE06. The band gap in HSE06 is 6.98 eV, and without phonons nothing is absorbed between the two.", "The transition across r²SCAN's least direct gap, at the zone-boundary point k = (0, 0.5, 1), is allowed: its Kane energy 2|p|²/m is 1.23 eV, as a mean over polarisations (1.8 across c and 0.00 along c). Another strong transition lies only 0.06 eV higher, and isn't counted.", "The polarisations' onsets lie close together: their spread, from where one reaches 1 per μm to where all do, is 0.02 eV.", "Up to 14 eV, the mean ε₂, smoothed by 0.1 eV, has peaks of 2.3 at 8.4 eV, 2.9 at 9.1 eV, 3.5 at 10.9 eV and 2.2 at 13.2 eV."]}, "run_times": {"this_property": ["HSE06 single point with band energies (12 atoms, 32 k-points, bands at 1 k-point): 4 s on 16 vCPUs (AMD EPYC 9R45).", "r²SCAN single point with independent-particle optics (12 atoms, 108 k-points, 55 bands, k·p interpolation between the k-points): 17 s on 4 vCPUs (Intel Xeon).", "r²SCAN single point with independent-particle optics (12 atoms, 108 k-points, 1 k-point for the optics, 26 empty bands): 7 s on 4 vCPUs (Intel Xeon).", "Together these used 2.7 vCPU-minutes."]}}